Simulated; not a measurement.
{"formula": "BaPdAuSn2", "space_group": "P4/nmm", "property": "electric field gradients and quadrupole couplings", "method": {"name": "r²SCAN", "program": "our DFT code", "known_error": "These runs use's own PAW data, which differ from the ground state's."}, "notes": ["The gradients are for atoms at rest. Vzz is the tensor's principal value of largest size. A coupling is the size of eQVzz/h, for the isotope's tabulated quadrupole moment Q (Stone, IAEA, INDC(NDS)-0833, 2021). A site's number counts its element's sites in the structure's order.", "Spin–orbit coupling is left out, which can move the gradients at and beside Au and Sn. In our tests it moved some heavy elements' by next to nothing, and Bi's in Bi₂Se₃ by over half."], "caution": "Some of these results are doubtful; see the notes after them.", "values": {"sites": {"Ba": {"Vzz_1e21_V_per_m2": 1.72, "asymmetry": 0.0, "isotope": "137Ba", "quadrupole_coupling_size_MHz": 9.81, "highest_NQR_line_MHz": 4.9}, "Pd": {"Vzz_1e21_V_per_m2": -0.71, "asymmetry": 0.0, "isotope": "105Pd", "quadrupole_coupling_size_MHz": 11.3, "highest_NQR_line_MHz": 3.38}, "Au": {"Vzz_1e21_V_per_m2": -1.82, "asymmetry": 0.0, "Vzz_axis": "along c", "isotope": "197Au", "quadrupole_coupling_size_MHz": 24.0, "highest_NQR_line_MHz": 12.0}, "Sn1": {"Vzz_1e21_V_per_m2": -11.5, "asymmetry": 0.0}, "Sn2": {"Vzz_1e21_V_per_m2": null}}}, "structure": {"origin_choice": 2, "cell": {"a": 4.823, "c": 10.878}, "sites": [["Ba", "2c", 0.25, 0.25, 0.2461], ["Pd", "2c", 0.25, 0.25, 0.619], ["Au", "2a", 0.75, 0.25, 0], ["Sn", "2b", 0.75, 0.25, 0.5], ["Sn", "2c", 0.25, 0.25, 0.8676]], "relaxed_in": "r²SCAN", "starting_structure": "a calculated one from the Open Quantum Materials Database"}, "ground_state": {"method": "r²SCAN", "program": "our DFT code", "energy_above_hull_meV_per_atom": 0, "magnetic_order": "none"}, "notes_on_the_results": {"notes": ["In 10²¹ V/m², Vzz comes out as +0.62 (asymmetry 0.00) at Sn2. That isn't given as a value, since it changes much with the k-points.", "At Au, a coarser mesh of k-points changes the gradient by 14%.", "By Löwdin's projections in our DFT code, Au's d orbitals hold 9.66 electrons, and dxy + dx²−y² − (dxz + dyz)/2 − dz² is +0.01, with z along the axis of Vzz. These counts move charge from anions to cations, so they compare only between sites with like neighbours, and to about 0.03 electron. A positive imbalance makes Vzz more positive, but uneven p orbitals, which aren't counted, often outweigh it.", "The gradient at Pd is what is left of large parts that cancel. In our repeats of gradients over 0.3 × 10²¹ V/m² that passed our other checks, our DFT code's and VASP's sizes differed by over a quarter at 3 of 36 sites of Pd.", "The gradient at Au is less sure than the known error says. Those of linear gold(I) were 11 to 38% too small, and those of square-planar gold(III) up to 1.9 mm/s off, most of all where the measured one is near zero.", "At Ba, Pd and Sn1, a coarser mesh of k-points may change the gradient by up to a quarter, or by 0.04 × 10²¹ V/m² where it is small."]}, "run_times": {"this_property": ["Our DFT code, r²SCAN single point with electric field gradients (10 atoms, 1,568 k-points): 2.4 min on 4 vCPUs (Intel Xeon).", "Our DFT code, r²SCAN single point with electric field gradients on a coarser k-mesh as a check (10 atoms, 726 k-points): 31 s on 4 vCPUs (Intel Xeon).", "Our DFT code, r²SCAN single point (10 atoms, 384 k-points): 36 s on 4 vCPUs (AMD EPYC).", "Together these used 14 vCPU-minutes."]}}